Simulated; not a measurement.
{"material": "amorphous Al₅₂Hf₂₄Zr₁₆Ti₈ oxide", "nominal_atomic_percent": {"Al": 18.98, "Hf": 8.76, "O": 63.5, "Ti": 2.92, "Zr": 5.84}, "how_its_cells_were_made": "The learned potential PET-MAD-S 1.6 cooled 6 melts of about 102 atoms (starting temperature 3500 to 4500 K) at 77 to 98 K/ps, with its pressure corrected to DFT's, to 45% of their starting temperature, and then to 300 K in a few ps. VASP, in r²SCAN+rVV10 without spin, then relaxed each glass's atoms and volume at 0 K. Springs kept the hot anions from pairing. So fast a quench leaves more disorder than a real glass has, and the composition may really crystallise or unmix.", "cell": "Number 1 of 6. One cell's values scatter about the glass's.", "atoms_in_the_cell": {"Al": 20, "Hf": 9, "O": 66, "Ti": 3, "Zr": 6}, "structure": {"method": "A learned potential's quench, last relaxed in r²SCAN+rVV10 by our DFT code.", "cubic_cell_side_angstrom": 10.643, "positions_angstrom": {"Al": [[6.57, 7.43, 7.44], [8.67, 5.4, 6.5], [0.57, 4.06, 10.59], [1.86, 5.16, 3.08], [4.06, 9.19, 6.67], [10.47, 6.85, 2.27], [9.54, 8.46, 7.63], [3.08, 5.01, 10.14], [10.02, 4.13, 2.48], [7.3, 1.84, 6.98], [4.35, 0.76, 4.47], [6.26, 2.62, 0.5], [8.65, 7.88, 4.78], [6.12, 6.02, 4.64], [3.31, 6.38, 5.38], [3.65, 3.25, 4.94], [10.16, 3.59, 5.17], [7.01, 9.97, 3.5], [3.39, 2.18, 0.45], [2.56, 7.64, 1.05]], "Hf": [[2.51, 10.64, 9.38], [4.64, 4.94, 2.23], [1.18, 8.29, 4.96], [5.25, 4.64, 7.65], [10.32, 1.28, 8.47], [5.15, 10.08, 1.24], [5.24, 7.09, 10.5], [7.66, 7.09, 1.95], [0.04, 9.51, 0.84]], "O": [[2.78, 1.56, 4.23], [3.2, 6.87, 10.02], [8.98, 5.62, 2.5], [0.64, 0.45, 10.14], [3.09, 8.2, 5.57], [4.76, 2.84, 1.37], [9.47, 4.81, 10.3], [2.37, 2.92, 6.24], [10.29, 7.54, 9.0], [3.22, 4.09, 3.47], [0.53, 3.13, 8.93], [7.31, 7.16, 4.01], [3.14, 9.05, 8.21], [10.37, 2.98, 1.17], [10.64, 1.91, 5.69], [8.31, 5.36, 8.24], [0.79, 10.3, 4.86], [6.2, 4.57, 3.62], [4.14, 4.76, 5.94], [8.8, 2.58, 7.64], [0.63, 5.34, 1.69], [2.96, 6.05, 1.85], [6.23, 3.18, 6.95], [1.48, 0.64, 7.65], [0.52, 4.2, 3.86], [3.39, 0.41, 0.91], [5.53, 6.51, 8.54], [7.76, 0.82, 2.99], [5.2, 2.29, 4.59], [8.9, 10.21, 0.25], [7.36, 6.7, 10.57], [10.11, 7.65, 3.88], [4.56, 6.49, 4.14], [6.72, 0.58, 8.0], [10.29, 0.17, 2.37], [5.81, 6.53, 1.79], [5.81, 9.1, 10.12], [1.34, 5.43, 9.48], [0.55, 8.36, 6.83], [7.49, 3.0, 1.71], [2.32, 3.6, 0.39], [6.67, 5.94, 6.34], [4.74, 5.07, 0.16], [6.47, 0.85, 0.33], [7.87, 8.16, 8.46], [9.54, 7.69, 0.98], [8.45, 4.22, 5.17], [8.89, 7.23, 6.36], [9.35, 10.21, 8.0], [8.87, 1.91, 9.95], [9.35, 2.62, 3.48], [1.18, 8.12, 2.11], [3.7, 0.13, 6.0], [1.82, 6.39, 4.38], [7.86, 1.46, 5.37], [6.68, 3.53, 9.66], [1.68, 8.79, 10.39], [4.12, 8.41, 1.2], [6.98, 9.02, 2.04], [5.26, 10.37, 3.4], [8.32, 9.58, 4.65], [3.52, 1.62, 9.42], [2.33, 6.23, 7.09], [5.67, 8.62, 6.61], [10.47, 4.73, 6.57], [3.51, 4.27, 8.56]], "Ti": [[1.82, 1.09, 5.78], [8.91, 6.47, 9.69], [8.4, 3.59, 9.18]], "Zr": [[7.22, 2.86, 3.92], [8.94, 1.47, 1.32], [1.73, 7.45, 8.57], [7.42, 10.16, 9.41], [1.61, 4.29, 7.59], [9.58, 0.66, 4.33]]}}, "density": {"method": "The volume that VASP's r²SCAN+rVV10 gave after the learned potential's quench.", "known_error": "It was 4% from the measured density (root mean square) in 45 oxide glasses and dense films.", "g_per_cm3": 5.36}, "thermal_conductivity": {"method": "Calculated by the harmonic theory of Allen and Feldman, in r²SCAN+rVV10 without spin, by our plane-wave PAW DFT code. That relaxed the cell's atoms again at its volume, to 0.003 eV/Å, and found its force constants by perturbation theory, at 500 eV and Γ. They were interpolated to 4×4×4 wavevectors, with the long-ranged forces of the Born charges. A mode's diffusivity sums its couplings to the others by the heat flux, and we gave that sum's delta function a Gaussian's standard deviation of 1.3 meV, which is four spacings of the lower half of the modes. The modes have Bose–Einstein statistics, and the structure is frozen at every temperature. Anharmonicity, the long free paths of sound waves, any electrons' heat and a film's interfaces are left out.", "known_error": "It usually reads low, and it failed its check on films. For about 55 bulk oxide glasses at room temperature, it gave a median 0.8 of the measured value, and 0.65 to 1.1 for eight in ten. About a quarter of those were measured as diffusivities, which we multiplied by our own heat capacities. For 19 oxide and nitride films the median was 0.8 too, but that range was 0.5 to 1.6, and it predicted the changes between one laboratory's films no better than assuming none. In–Zn and In–Ga–Zn oxides read 0.45 to 0.75, and no oxide of Hf or Zr could be checked. Other temperatures are nearly unchecked, and the cold values can be much lower still, as Si₃N₄'s was at 100 K.", "at_300_k_w_per_m_k": 0.959, "along_x_y_and_z_at_300_k_w_per_m_k": [1.01, 0.998, 0.87], "by_temperature_w_per_m_k": {"100 K": 0.393, "150 K": 0.595, "200 K": 0.753, "250 K": 0.871, "300 K": 0.959, "400 K": 1.07, "500 K": 1.14, "600 K": 1.18}}, "dielectric_response": {"method": "Perturbation theory in r²SCAN+rVV10 by our DFT code, on a shifted 2×2×2 mesh, with the ions' part from the harmonic modes at Γ. One soft mode can dominate that part in a cell.", "known_error": "These weren't themselves checked against measurements. In 356 oxide cells both constants were a median 2% above those of a method in VASP, whose static constant erred by about 25% against measured oxides. That one was 1.6 to 1.8 times too high for five of nine films with much La or Zr, and only 0.4 to 0.6 of the four highest measured constants, those of Nb₂O₅, SrTa₂O₆, LaLuO₃ and a bismuth borate.", "electronic_dielectric_constant": 3.73, "static_dielectric_constant": 13.7, "mean_born_charges_e": {"Al": 2.93, "Hf": 4.8, "O": -2.19, "Ti": 4.56, "Zr": 4.82}}, "run_times": ["r²SCAN+rVV10 relaxation, perturbation theory with a field and Allen–Feldman sums in our DFT code (104 atoms): 583 s on 16 vCPUs (AMD EPYC)."]}